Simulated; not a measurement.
{"material": "amorphous Si₇₀H₁₆N₁₄ at 2.475 g/cm³", "family": "covalent amorphous films", "design": {"base": "Si", "second": "N", "second_percent": 14, "third": "H", "third_percent": 16, "fourth": null, "fourth_percent": 0, "packing": 104}, "nominal_atomic_percent": {"H": 16.0, "N": 14.0, "Si": 70.0}, "method": "One cell of this glass, which learned potentials quenched from the melt and DFT then relaxed. One cell's values scatter about the glass's. Springs hindered gas molecules from forming while it was hot, and where there is Si they also hinder any O from bonding to C or H. The density is an input. So fast a quench leaves far more dangling bonds than a real film has, and the composition may really crystallise or unmix. VASP then calculated the cells in r²SCAN+rVV10 at one k-point, without spin. A cell counts as relaxed if no force is over 0.15 eV/Å. A learned potential proposes how the ions follow a strain or a field, and directions in which it slides are pinned. That can leave one cell's modulus a fifth too high. The moduli are Voigt's averages, an upper bound. Neighbours are counted within 0.4 Å of the sum of their covalent radii but not across four-membered rings, and their means are over the atoms other than hydrogen. The mean bond length averages each kind of bond's median, and leaves out bonds to hydrogen. The formation energy is from the elements' crystals and molecules, whose runs had their own cutoff and k-meshes, with no correction. The electrons' responses are plain r²SCAN's. The spectrum is of independent electrons on a finer mesh, with the empty bands raised by HSE06's shift. The index is at 633 nm, from ε∞ in a finite field, with that spectrum's dispersion. A defect's absorption can pull a cell's index below √ε∞.", "check_against_measurements": {"summary": "Against measurements on deposited films, at their measured densities, this method's mean error, and its root-mean-square error in a change, were: Young's modulus 15% high and 31% (9 cases, and 4 with no value); index 31% high and 76% (10 cases, and 7 with no value); dielectric constant κ 4% low and 23% (13 cases, and 1 with no value). Over amorphous materials of all sorts, they were 1% high and 2% for 50 bond lengths, and 1% high and 13% for 53 coordination numbers. The index did no better than predicting no change. No formation energy or thermal conductivity was compared.", "properties": {"Young's modulus": {"bar": "missed, with an error in a change of 31%, against a bar of 22% and 143% for predicting no change", "least_change_taken_as_resolved": "37%"}, "dielectric constant κ": {"bar": "missed, with an error in a change of 23%, against a bar of 15% and 40% for predicting no change", "least_change_taken_as_resolved": "27%"}, "mean bond length": {"bar": "missed, with an error in a change of 2.7% among films, against a bar of 2% and 22% for predicting no change", "least_change_taken_as_resolved": "4%"}, "mean coordination number": {"bar": "missed, with an error in a change of 13% (15% among films), against a bar of 10% and 69% for predicting no change", "least_change_taken_as_resolved": "17%"}}, "failed": {"refractive index": "an error in a change of 76%, against a bar of 3.5% and 18% for predicting no change"}}, "atoms_in_the_cell": {"H": 18, "N": 16, "Si": 79}, "density_g_per_cm3": 2.475, "youngs_modulus_gpa": 115.529, "mean_coordination": 3.842, "mean_bond_length_angstrom": 2.168, "formation_energy_ev_per_atom": -0.029, "pressure_gpa": 4.839, "bulk_modulus_gpa": 85.151, "shear_modulus_gpa": 45.346, "hse06_gap_between_levels_at_gamma_ev": 0.402, "failures": ["It gave no response to a field. Its gap in r²SCAN is under 0.25 eV, which is too narrow for a finite field."], "structure_from_the_learned_potential": {"cubic_cell_side_angstrom": 11.819, "positions_angstrom": {"H": [[0.036, 7.361, 5.046], [0.065, 4.297, 6.291], [3.491, 9.814, 10.404], [4.527, 10.338, 0.836], [4.866, 4.695, 7.46], [4.005, 5.863, 5.597], [2.541, 7.985, 0.256], [2.342, 5.376, 6.678], [0.955, 5.088, 9.119], [1.085, 2.851, 8.357], [6.511, 1.365, 7.569], [8.997, 7.998, 4.721], [6.006, 4.316, 11.3], [1.439, 4.967, 5.059], [1.473, 5.57, 0.283], [6.542, 11.0, 8.423], [5.77, 5.328, 9.5], [1.074, 2.303, 5.571]], "N": [[2.153, 0.145, 11.516], [0.204, 7.62, 1.207], [10.737, 5.413, 0.062], [9.129, 1.124, 8.337], [4.24, 1.113, 1.598], [9.678, 3.734, 7.552], [10.304, 5.878, 9.159], [8.091, 5.347, 10.767], [1.772, 2.459, 1.49], [9.956, 6.34, 6.419], [7.441, 3.188, 9.18], [0.491, 7.289, 10.371], [9.966, 3.277, 10.272], [7.771, 5.662, 7.976], [0.573, 7.063, 7.553], [2.014, 11.643, 2.4]], "Si": [[9.768, 4.99, 10.562], [6.064, 9.126, 3.459], [10.728, 3.382, 6.247], [7.742, 9.957, 0.404], [3.784, 7.516, 8.436], [5.212, 0.57, 10.218], [8.901, 0.848, 6.609], [5.515, 3.091, 4.719], [8.846, 6.541, 5.055], [2.206, 6.821, 6.967], [0.011, 2.521, 1.494], [11.22, 7.49, 6.373], [10.717, 7.73, 2.322], [4.73, 3.684, 11.706], [8.793, 7.909, 0.944], [5.361, 5.39, 5.23], [3.571, 6.514, 10.464], [1.115, 10.121, 5.047], [4.449, 6.653, 2.144], [4.307, 3.479, 8.125], [11.294, 2.372, 10.982], [10.568, 5.7, 3.477], [5.612, 9.369, 1.156], [6.897, 10.703, 10.059], [2.601, 8.345, 5.225], [1.499, 2.693, 9.785], [5.392, 7.389, 11.686], [9.442, 5.437, 7.747], [9.055, 11.574, 9.422], [7.356, 6.166, 0.309], [2.383, 11.315, 8.03], [7.524, 1.541, 1.465], [6.905, 0.726, 3.588], [9.485, 3.204, 4.204], [10.533, 4.473, 1.531], [2.716, 9.383, 9.197], [11.114, 1.172, 5.818], [0.73, 10.869, 11.543], [5.437, 1.582, 0.417], [4.088, 2.096, 6.252], [9.768, 11.269, 3.043], [5.864, 8.111, 7.61], [1.12, 5.251, 3.642], [9.064, 11.729, 0.95], [0.298, 6.441, 0.013], [2.795, 0.741, 9.982], [10.314, 9.589, 9.174], [6.123, 10.34, 7.104], [3.209, 4.226, 10.077], [6.64, 8.414, 9.788], [10.58, 0.208, 11.087], [4.239, 11.571, 6.575], [10.337, 9.564, 6.908], [7.837, 10.495, 3.999], [6.985, 6.32, 6.569], [6.769, 4.975, 2.205], [2.397, 3.415, 2.838], [4.655, 1.13, 3.297], [4.21, 9.977, 4.774], [8.275, 10.489, 6.227], [2.339, 2.06, 4.786], [6.109, 2.169, 8.761], [0.295, 11.188, 6.901], [6.258, 6.776, 3.59], [8.841, 8.431, 10.525], [11.289, 9.668, 3.471], [2.557, 0.909, 1.21], [7.153, 4.883, 9.385], [7.625, 2.246, 5.206], [8.526, 3.522, 2.103], [2.523, 7.09, 3.312], [1.785, 8.283, 1.534], [0.98, 10.378, 1.915], [9.083, 2.753, 8.857], [0.612, 9.023, 10.066], [4.438, 4.382, 2.039], [0.144, 6.307, 9.019], [2.652, 11.668, 3.997], [10.844, 1.435, 3.481]]}}, "structure_relaxed_by_dft": {"cubic_cell_side_angstrom": 11.819, "positions_angstrom": {"H": [[0.003, 7.385, 5.046], [0.084, 4.326, 6.419], [3.497, 9.815, 10.412], [4.509, 10.32, 0.821], [4.862, 4.709, 7.448], [3.946, 5.814, 5.595], [2.678, 7.815, 0.29], [2.342, 5.423, 6.637], [0.959, 5.051, 9.097], [1.129, 2.878, 8.337], [6.53, 1.371, 7.541], [8.964, 8.014, 4.695], [6.003, 4.358, 11.344], [1.348, 4.901, 5.139], [1.485, 5.427, 0.244], [6.453, 11.067, 8.404], [5.741, 5.297, 9.509], [1.142, 2.504, 5.646]], "N": [[2.151, 0.158, 11.491], [0.311, 7.532, 1.218], [10.749, 5.396, 0.063], [9.141, 1.108, 8.324], [4.248, 1.114, 1.583], [9.657, 3.729, 7.549], [10.292, 5.871, 9.159], [8.085, 5.353, 10.779], [1.777, 2.475, 1.488], [9.933, 6.348, 6.423], [7.448, 3.177, 9.196], [0.513, 7.239, 10.37], [9.969, 3.275, 10.269], [7.75, 5.649, 7.982], [0.557, 7.06, 7.551], [1.998, 11.647, 2.372]], "Si": [[9.765, 4.989, 10.57], [6.074, 9.151, 3.474], [10.755, 3.408, 6.267], [7.754, 9.968, 0.428], [3.805, 7.49, 8.448], [5.235, 0.572, 10.186], [8.902, 0.863, 6.582], [5.526, 3.094, 4.707], [8.823, 6.556, 5.052], [2.205, 6.858, 6.985], [0.017, 2.531, 1.483], [11.199, 7.499, 6.381], [10.786, 7.715, 2.293], [4.745, 3.687, 11.731], [8.841, 7.934, 0.967], [5.322, 5.377, 5.259], [3.542, 6.559, 10.516], [1.078, 10.14, 5.036], [4.351, 6.713, 2.239], [4.313, 3.482, 8.113], [11.313, 2.382, 10.963], [10.519, 5.709, 3.452], [5.606, 9.366, 1.159], [6.9, 10.687, 10.033], [2.598, 8.415, 5.29], [1.537, 2.703, 9.768], [5.434, 7.422, 11.655], [9.425, 5.435, 7.747], [9.064, 11.556, 9.419], [7.376, 6.22, 0.325], [2.39, 11.27, 8.007], [7.55, 1.548, 1.438], [6.929, 0.739, 3.561], [9.528, 3.199, 4.18], [10.495, 4.451, 1.527], [2.715, 9.358, 9.215], [11.118, 1.18, 5.808], [0.734, 10.862, 11.519], [5.457, 1.579, 0.401], [4.097, 2.095, 6.24], [9.821, 11.26, 3.013], [5.841, 8.102, 7.541], [1.055, 5.222, 3.72], [9.104, 11.732, 0.925], [0.355, 6.367, 0.012], [2.817, 0.725, 9.953], [10.269, 9.526, 9.208], [6.131, 10.337, 7.099], [3.236, 4.237, 10.082], [6.557, 8.421, 9.742], [10.607, 0.224, 11.055], [4.24, 11.58, 6.537], [10.308, 9.556, 6.945], [7.876, 10.509, 3.962], [6.961, 6.281, 6.566], [6.738, 5.067, 2.211], [2.391, 3.418, 2.86], [4.669, 1.18, 3.296], [4.194, 10.028, 4.69], [8.277, 10.514, 6.203], [2.302, 2.057, 4.801], [6.119, 2.177, 8.725], [0.268, 11.19, 6.906], [6.221, 6.816, 3.662], [8.757, 8.423, 10.543], [11.337, 9.652, 3.415], [2.563, 0.919, 1.197], [7.135, 4.871, 9.399], [7.657, 2.261, 5.188], [8.473, 3.562, 2.118], [2.449, 7.065, 3.463], [1.898, 8.199, 1.576], [1.071, 10.309, 1.868], [9.089, 2.739, 8.856], [0.592, 8.98, 10.077], [4.415, 4.416, 2.047], [0.138, 6.274, 9.007], [2.592, 11.696, 3.997], [10.875, 1.427, 3.489]]}}, "run_times": ["melt and quenches on learned NEPs in LAMMPS, and an anneal on PET-MAD-S 1.6, 6 runs (113 to 114 atoms): 5,724 to 7,188 s each on 4 vCPUs (AMD EPYC).", "r²SCAN+rVV10 relaxation in VASP, 6 runs (113 to 114 atoms): 488 to 1,076 s each on 16 vCPUs (AMD EPYC, Intel Xeon).", "r²SCAN response to a field in VASP, with no result, 2 runs: 124 to 162 s each on 16 vCPUs (AMD EPYC).", "r²SCAN+rVV10 elastic constants in VASP, 6 runs (113 to 114 atoms): 1,328 to 3,976 s each on 16 vCPUs (AMD EPYC).", "HSE06 levels in VASP, 4 runs (113 to 114 atoms): 105 to 191 s each on 16 vCPUs (AMD EPYC).", "r²SCAN optical spectrum in VASP, 4 runs (113 to 114 atoms): 715 to 962 s each on 16 vCPUs (AMD EPYC).", "r²SCAN response to a field in VASP, 2 runs (113 to 114 atoms): 2,896 to 3,260 s each on 16 vCPUs (AMD EPYC).", "r²SCAN+rVV10 force constants in VASP, 2 runs (113 to 114 atoms): 621 to 831 s each on 16 vCPUs (AMD EPYC, Intel Xeon)."]}